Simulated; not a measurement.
{"series": "Hyperfine couplings: oxygen vacancies in amorphous In–Ga–Zn oxides with In:Ga = 2:1", "what_changes": "Zn's share of the cations, and the rate of cooling where the members' names differ in it", "about": "These values are gathered from the members' own records, and the series may have further members that aren't given here. A pair of members is compared in the methods that have both. The methods disagree on it if two put it in opposite orders, each by more than any stated margin, and it's otherwise too close to tell if one is within that margin. Signs are counted likewise. A percentage is null where the mean size is within the margin. Agreement between methods doesn't show that they're right.", "quantities": [{"quantity": "the mean over a film of the standard deviation of the whole ESR pattern at charge +1, in mT", "methods_and_checks": ["Plane-wave PAW DFT in VASP 6.6.1, with the potentials In_d, Ga_d_GW, Zn, O and H, at 450 eV, in a periodic amorphous cell of about 72 metal atoms, made self-consistent at the one k-point (¼, ¼, ¼). Each run begins with a rough one in PBEsol, which in a charged cell gives a BRMIX warning, as it starts from neutral atoms. Every run is a single point at a structure that r²SCAN relaxed in our DFT code, in a cell that a learned potential had quenched. A defect's structure is a minimum from a search about one site. It needn't be the lowest there, nor its charge the stable one. The cell has one defect for about 100 O, and a uniform background cancels any charge. Its O are matched to the perfect film's by the least movement, which also names any vacant site, and a distance from the defect is from the nearest of that site and its H. r²SCAN and LAK are meta-GGAs, and HSE06 is a screened hybrid. A hyperfine coupling, as ESR or ENDOR sees it, is between the cell's one unpaired electron and a nucleus, with the atoms at rest, scalar relativity and no spin–orbit coupling. It has an isotropic (Fermi contact) part and a dipolar one, and its principal values include both. The core's polarisation is included for O, and left out for the metals. The nuclear g-factors are 5.586 for ¹H, −0.758 for ¹⁷O, 1.231 for ¹¹⁵In, 1.344 for ⁶⁹Ga and 0.350 for ⁶⁷Zn, from PySCF's table. An atom's spin is that within its own sphere, so the atoms' spins add up to less than one, and H's small sphere holds only about 37% of a neutral H atom's. The spread is the share of the atoms over which the spin lies, by the participation ratio of their spins' sizes. The pattern's standard deviation is that in field of all the ESR lines together, resolved splittings included, from the couplings of all the cell's In, Ga and H, taken as those isotopes, over all directions, at a g of 2 and in a much greater field. It isn't one line's width, and where one nucleus gives most of it, ESR may see separate lines. In, Ga and Zn count as bonded to O within 2.65, 2.35 and 2.5 Å, and to H within 2.45, 2.2 and 2.25, and H to O within 1.3. Such a form is almost never the stable one, and many sites have none. Of about 2,100, 99% lay over the mean of the two neighbouring charges in HSE06, and a neutral H atom by 1.7 to 3.2 eV. In eight small radicals in r²SCAN, each element's largest principal values were on average within 3% of those of PySCF with all electrons. In another, whose spin lies in a p orbital of O, r²SCAN's isotropic part there was 50% too large, and HSE06's 4%. At a Zn with spin in its d shell, the core's term that is left out can exceed the isotropic coupling. In six defects' cells in r²SCAN, four k-points moved the largest isotropic coupling by at most 3%, though in three the gap closed, so a larger cell, which wasn't tried, might not hold the electron so. LAK's and HSE06's values are at r²SCAN's structure, and would differ at their own. No second code has repeated a film. Against the largest principal values at ten nuclei, of interstitial Zn in ZnSe, H in CaF₂, muonium in MgO and the radicals ZnH, GaO and InO, HSE06's median miss was 5%, with eight within 30%, which passes our bars of 15% and three quarters. r²SCAN's was 5%, and LAK's 6%. But the only Ga and In among them, in GaO and InO, were 46 and 68% too small in HSE06, 30 and 44% in r²SCAN, and 10 and 12% in LAK. We found no measured coupling of a vacancy, or in a film. Sites with no such form, which can be most of them, give no value. Two sites that lead to one form count once, and a quantity is over those that have it in all its methods. The methods share their atoms, so they can agree on a difference that is only the sample's scatter."], "members": [{"member": "In:Ga:Zn = 2:1:0, cooled at 10 K/ps", "note": "Over 17 values, with a standard error of about 26.6. In 12, the form is shallow in r²SCAN, and may ionise in a larger cell. In 1, the form relaxes to another structure in HSE06, and ionises. In 2, the form lies over another that a wider search found at its site. In 2, the form relaxes to another structure in HSE06.", "r²SCAN": 200.2, "LAK": 199.3, "HSE06": 212.7}, {"member": "In:Ga:Zn = 2:1:1, cooled at 10 K/ps", "note": "Over 25 values, with a standard error of about 24.2. In 12, the form is shallow in r²SCAN, and may ionise in a larger cell. In 4, the form lies over another that a wider search found at its site.", "r²SCAN": 215.2, "LAK": 214.0, "HSE06": 231.7}, {"member": "In:Ga:Zn = 4:2:3, cooled at 10 K/ps", "note": "Over 18 values, with a standard error of about 33.7. In 10, the form is shallow in r²SCAN, and may ionise in a larger cell. In 2, the form lies over another that a wider search found at its site.", "r²SCAN": 206.1, "LAK": 207.7, "HSE06": 223.6}, {"member": "In:Ga:Zn = 2:1:2, cooled at 10 K/ps", "note": "Over 24 values, with a standard error of about 29.0. In 5, the form lies over another that a wider search found at its site. In 10, the form is shallow in r²SCAN, and may ionise in a larger cell. In 2, the form relaxes to another structure in HSE06.", "r²SCAN": 138.7, "LAK": 139.4, "HSE06": 150.2}, {"member": "In:Ga:Zn = 2:1:3, cooled at 10 K/ps", "note": "Over 17 values, with a standard error of about 37.5. In 9, the form is shallow in r²SCAN, and may ionise in a larger cell. In 1, the form is a separate and much higher structure. In 3, the form lies over another that a wider search found at its site. In 1, the form relaxes to another structure in HSE06.", "r²SCAN": 236.2, "LAK": 243.4, "HSE06": 257.3}], "agreement": {"margin": 53.1, "all methods": {"on_each_member's_sign": {"agree": 5, "disagree": 0}, "on_each_pair's_order": {"agree": 4, "disagree": 0, "too_close_to_tell": 6}}, "LAK against r²SCAN": {"on_each_member's_sign": {"agree": 5, "disagree": 0}, "on_each_pair's_order": {"agree": 4, "disagree": 0, "too_close_to_tell": 6}, "mean_difference": 1.48, "mean_absolute_difference_as_percent_of_the_mean_size": 1.2, "mean_absolute_difference_in_changes_between_members_as_percent_of_their_mean_size": null}, "HSE06 against r²SCAN": {"on_each_member's_sign": {"agree": 5, "disagree": 0}, "on_each_pair's_order": {"agree": 4, "disagree": 0, "too_close_to_tell": 6}, "mean_difference": 15.8, "mean_absolute_difference_as_percent_of_the_mean_size": 7.9, "mean_absolute_difference_in_changes_between_members_as_percent_of_their_mean_size": null}}}, {"quantity": "the mean over a film of ¹¹⁵In's isotropic coupling at the metal with the most spin at charge +1, in MHz", "methods_and_checks": ["Plane-wave PAW DFT in VASP 6.6.1, with the potentials In_d, Ga_d_GW, Zn, O and H, at 450 eV, in a periodic amorphous cell of about 72 metal atoms, made self-consistent at the one k-point (¼, ¼, ¼). Each run begins with a rough one in PBEsol, which in a charged cell gives a BRMIX warning, as it starts from neutral atoms. Every run is a single point at a structure that r²SCAN relaxed in our DFT code, in a cell that a learned potential had quenched. A defect's structure is a minimum from a search about one site. It needn't be the lowest there, nor its charge the stable one. The cell has one defect for about 100 O, and a uniform background cancels any charge. Its O are matched to the perfect film's by the least movement, which also names any vacant site, and a distance from the defect is from the nearest of that site and its H. r²SCAN and LAK are meta-GGAs, and HSE06 is a screened hybrid. A hyperfine coupling, as ESR or ENDOR sees it, is between the cell's one unpaired electron and a nucleus, with the atoms at rest, scalar relativity and no spin–orbit coupling. It has an isotropic (Fermi contact) part and a dipolar one, and its principal values include both. The core's polarisation is included for O, and left out for the metals. The nuclear g-factors are 5.586 for ¹H, −0.758 for ¹⁷O, 1.231 for ¹¹⁵In, 1.344 for ⁶⁹Ga and 0.350 for ⁶⁷Zn, from PySCF's table. An atom's spin is that within its own sphere, so the atoms' spins add up to less than one, and H's small sphere holds only about 37% of a neutral H atom's. The spread is the share of the atoms over which the spin lies, by the participation ratio of their spins' sizes. The pattern's standard deviation is that in field of all the ESR lines together, resolved splittings included, from the couplings of all the cell's In, Ga and H, taken as those isotopes, over all directions, at a g of 2 and in a much greater field. It isn't one line's width, and where one nucleus gives most of it, ESR may see separate lines. In, Ga and Zn count as bonded to O within 2.65, 2.35 and 2.5 Å, and to H within 2.45, 2.2 and 2.25, and H to O within 1.3. Such a form is almost never the stable one, and many sites have none. Of about 2,100, 99% lay over the mean of the two neighbouring charges in HSE06, and a neutral H atom by 1.7 to 3.2 eV. In eight small radicals in r²SCAN, each element's largest principal values were on average within 3% of those of PySCF with all electrons. In another, whose spin lies in a p orbital of O, r²SCAN's isotropic part there was 50% too large, and HSE06's 4%. At a Zn with spin in its d shell, the core's term that is left out can exceed the isotropic coupling. In six defects' cells in r²SCAN, four k-points moved the largest isotropic coupling by at most 3%, though in three the gap closed, so a larger cell, which wasn't tried, might not hold the electron so. LAK's and HSE06's values are at r²SCAN's structure, and would differ at their own. No second code has repeated a film. Against the largest principal values at ten nuclei, of interstitial Zn in ZnSe, H in CaF₂, muonium in MgO and the radicals ZnH, GaO and InO, HSE06's median miss was 5%, with eight within 30%, which passes our bars of 15% and three quarters. r²SCAN's was 5%, and LAK's 6%. But the only Ga and In among them, in GaO and InO, were 46 and 68% too small in HSE06, 30 and 44% in r²SCAN, and 10 and 12% in LAK. We found no measured coupling of a vacancy, or in a film. Sites with no such form, which can be most of them, give no value. Two sites that lead to one form count once, and a quantity is over those that have it in all its methods. The methods share their atoms, so they can agree on a difference that is only the sample's scatter."], "members": [{"member": "In:Ga:Zn = 2:1:0, cooled at 10 K/ps", "note": "Over 10 values, with a standard error of about 294. In 6, the form is shallow in r²SCAN, and may ionise in a larger cell. In 2, the form relaxes to another structure in HSE06. In 1, the form lies over another that a wider search found at its site.", "r²SCAN": 2413.0, "LAK": 2454.0, "HSE06": 2596.0}, {"member": "In:Ga:Zn = 2:1:1, cooled at 10 K/ps", "note": "Over 18 values, with a standard error of about 240. In 9, the form is shallow in r²SCAN, and may ionise in a larger cell. In 3, the form lies over another that a wider search found at its site.", "r²SCAN": 2487.0, "LAK": 2510.0, "HSE06": 2694.0}, {"member": "In:Ga:Zn = 4:2:3, cooled at 10 K/ps", "note": "Over 10 values, with a standard error of about 389. In 7, the form is shallow in r²SCAN, and may ionise in a larger cell. In 1, the form lies over another that a wider search found at its site.", "r²SCAN": 2790.0, "LAK": 2839.0, "HSE06": 3065.0}, {"member": "In:Ga:Zn = 2:1:2, cooled at 10 K/ps", "note": "Over 7 values, with a standard error of about 374. In 5, the form is shallow in r²SCAN, and may ionise in a larger cell.", "r²SCAN": 3155.0, "LAK": 3232.0, "HSE06": 3481.0}, {"member": "In:Ga:Zn = 2:1:3, cooled at 10 K/ps", "note": "Over 10 values, with a standard error of about 289. In 5, the form is shallow in r²SCAN, and may ionise in a larger cell. In 2, the form lies over another that a wider search found at its site. In 1, the form relaxes to another structure in HSE06.", "r²SCAN": 3309.0, "LAK": 3433.0, "HSE06": 3615.0}], "agreement": {"margin": 551.0, "all methods": {"on_each_member's_sign": {"agree": 5, "disagree": 0}, "on_each_pair's_order": {"agree": 4, "disagree": 0, "too_close_to_tell": 6}}, "LAK against r²SCAN": {"on_each_member's_sign": {"agree": 5, "disagree": 0}, "on_each_pair's_order": {"agree": 4, "disagree": 0, "too_close_to_tell": 6}, "mean_difference": 62.8, "mean_absolute_difference_as_percent_of_the_mean_size": 2.2, "mean_absolute_difference_in_changes_between_members_as_percent_of_their_mean_size": null}, "HSE06 against r²SCAN": {"on_each_member's_sign": {"agree": 5, "disagree": 0}, "on_each_pair's_order": {"agree": 4, "disagree": 0, "too_close_to_tell": 6}, "mean_difference": 259.0, "mean_absolute_difference_as_percent_of_the_mean_size": 9.2, "mean_absolute_difference_in_changes_between_members_as_percent_of_their_mean_size": null}}}, {"quantity": "the mean over a film of ⁶⁹Ga's isotropic coupling at the metal with the most spin at charge +1, in MHz", "methods_and_checks": ["Plane-wave PAW DFT in VASP 6.6.1, with the potentials In_d, Ga_d_GW, Zn, O and H, at 450 eV, in a periodic amorphous cell of about 72 metal atoms, made self-consistent at the one k-point (¼, ¼, ¼). Each run begins with a rough one in PBEsol, which in a charged cell gives a BRMIX warning, as it starts from neutral atoms. Every run is a single point at a structure that r²SCAN relaxed in our DFT code, in a cell that a learned potential had quenched. A defect's structure is a minimum from a search about one site. It needn't be the lowest there, nor its charge the stable one. The cell has one defect for about 100 O, and a uniform background cancels any charge. Its O are matched to the perfect film's by the least movement, which also names any vacant site, and a distance from the defect is from the nearest of that site and its H. r²SCAN and LAK are meta-GGAs, and HSE06 is a screened hybrid. A hyperfine coupling, as ESR or ENDOR sees it, is between the cell's one unpaired electron and a nucleus, with the atoms at rest, scalar relativity and no spin–orbit coupling. It has an isotropic (Fermi contact) part and a dipolar one, and its principal values include both. The core's polarisation is included for O, and left out for the metals. The nuclear g-factors are 5.586 for ¹H, −0.758 for ¹⁷O, 1.231 for ¹¹⁵In, 1.344 for ⁶⁹Ga and 0.350 for ⁶⁷Zn, from PySCF's table. An atom's spin is that within its own sphere, so the atoms' spins add up to less than one, and H's small sphere holds only about 37% of a neutral H atom's. The spread is the share of the atoms over which the spin lies, by the participation ratio of their spins' sizes. The pattern's standard deviation is that in field of all the ESR lines together, resolved splittings included, from the couplings of all the cell's In, Ga and H, taken as those isotopes, over all directions, at a g of 2 and in a much greater field. It isn't one line's width, and where one nucleus gives most of it, ESR may see separate lines. In, Ga and Zn count as bonded to O within 2.65, 2.35 and 2.5 Å, and to H within 2.45, 2.2 and 2.25, and H to O within 1.3. Such a form is almost never the stable one, and many sites have none. Of about 2,100, 99% lay over the mean of the two neighbouring charges in HSE06, and a neutral H atom by 1.7 to 3.2 eV. In eight small radicals in r²SCAN, each element's largest principal values were on average within 3% of those of PySCF with all electrons. In another, whose spin lies in a p orbital of O, r²SCAN's isotropic part there was 50% too large, and HSE06's 4%. At a Zn with spin in its d shell, the core's term that is left out can exceed the isotropic coupling. In six defects' cells in r²SCAN, four k-points moved the largest isotropic coupling by at most 3%, though in three the gap closed, so a larger cell, which wasn't tried, might not hold the electron so. LAK's and HSE06's values are at r²SCAN's structure, and would differ at their own. No second code has repeated a film. Against the largest principal values at ten nuclei, of interstitial Zn in ZnSe, H in CaF₂, muonium in MgO and the radicals ZnH, GaO and InO, HSE06's median miss was 5%, with eight within 30%, which passes our bars of 15% and three quarters. r²SCAN's was 5%, and LAK's 6%. But the only Ga and In among them, in GaO and InO, were 46 and 68% too small in HSE06, 30 and 44% in r²SCAN, and 10 and 12% in LAK. We found no measured coupling of a vacancy, or in a film. Sites with no such form, which can be most of them, give no value. Two sites that lead to one form count once, and a quantity is over those that have it in all its methods. The methods share their atoms, so they can agree on a difference that is only the sample's scatter."], "members": [{"member": "In:Ga:Zn = 2:1:0, cooled at 10 K/ps", "note": "Over 7 values, with a standard error of about 200. In 6, the form is shallow in r²SCAN, and may ionise in a larger cell. In 1, the form relaxes to another structure in HSE06, and ionises. In 1, the form lies over another that a wider search found at its site.", "r²SCAN": 1698.0, "LAK": 1786.0, "HSE06": 1727.0}, {"member": "In:Ga:Zn = 2:1:1, cooled at 10 K/ps", "note": "Over 5 values, with a standard error of about 281. In 1, the form lies over another that a wider search found at its site. In 1, the form is shallow in r²SCAN, and may ionise in a larger cell.", "r²SCAN": 1637.0, "LAK": 1703.0, "HSE06": 1679.0}, {"member": "In:Ga:Zn = 4:2:3, cooled at 10 K/ps", "note": "Over 8 values, with a standard error of about 274. In 3, the form is shallow in r²SCAN, and may ionise in a larger cell. In 1, the form lies over another that a wider search found at its site.", "r²SCAN": 1729.0, "LAK": 1807.0, "HSE06": 1781.0}, {"member": "In:Ga:Zn = 2:1:2, cooled at 10 K/ps", "note": "Over 12 values, with a standard error of about 217. In 4, the form lies over another that a wider search found at its site. In 2, the form is shallow in r²SCAN, and may ionise in a larger cell. In 2, the form relaxes to another structure in HSE06.", "r²SCAN": 1442.0, "LAK": 1502.0, "HSE06": 1495.0}, {"member": "In:Ga:Zn = 2:1:3, cooled at 10 K/ps", "note": "Over 6 values, with a standard error of about 188. In 1, the form is a separate and much higher structure. In 3, the form is shallow in r²SCAN, and may ionise in a larger cell. In 1, the form lies over another that a wider search found at its site.", "r²SCAN": 1283.0, "LAK": 1347.0, "HSE06": 1312.0}], "agreement": {"margin": 397.0, "all methods": {"on_each_member's_sign": {"agree": 5, "disagree": 0}, "on_each_pair's_order": {"agree": 2, "disagree": 0, "too_close_to_tell": 8}}, "LAK against r²SCAN": {"on_each_member's_sign": {"agree": 5, "disagree": 0}, "on_each_pair's_order": {"agree": 2, "disagree": 0, "too_close_to_tell": 8}, "mean_difference": 71.2, "mean_absolute_difference_as_percent_of_the_mean_size": 4.6, "mean_absolute_difference_in_changes_between_members_as_percent_of_their_mean_size": null}, "HSE06 against r²SCAN": {"on_each_member's_sign": {"agree": 5, "disagree": 0}, "on_each_pair's_order": {"agree": 2, "disagree": 0, "too_close_to_tell": 8}, "mean_difference": 41.0, "mean_absolute_difference_as_percent_of_the_mean_size": 2.6, "mean_absolute_difference_in_changes_between_members_as_percent_of_their_mean_size": null}}}]}